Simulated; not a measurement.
{"formula": "Ba3Ga2Sb4", "space_group": "C2/m", "property": "Seebeck coefficient against doping and temperature", "of": {"carriers": "electrons"}, "method": {"name": "Boltzmann equation at a constant relaxation time, on HSE06's bands with spin–orbit coupling, as our own script fitted them to its levels and r²SCAN's", "program": "The DFT code and BoltzTraP2 26.3.1", "known_error": "In our tests on five undoped semimetals at 300 K, it had the wrong sign in two, and missed the measured coefficients by 8 to 79 μV/K, while it gave another, Fe₂VAl, a false gap of about 1 eV. In later tests with the DFT code on ScAs and WSi₂, whose bands overlap by over 1 eV, it had the right signs, and missed their small coefficients by up to 7 μV/K. Our only test on a doped crystal whose bands overlap by over 0.1 eV in r²SCAN was Cu₃SbSe₄, which is really a semiconductor, and there it missed measured coefficients by up to 370 μV/K. Our checks add no k-points between the lines that a note describes, so a value can occasionally be off by several times what they show, above all where many bands cross near an edge, as in a supercell."}, "notes": ["Each mass is that of one parabolic band with as many electrons and the same conductivity or Seebeck coefficient. Those are of the electrons alone, and count the undoped crystal's own among them.", "The values without an axis are for grains of all orientations side by side. In so low a symmetry the axes are the conductivity's principal ones, which are found anew at each doping and temperature.", "While one sign of carrier conducts, the coefficient depends on how the relaxation time changes with energy, and not on its length. The second set of values has scattering in proportion to the density of states, which in doped crystals missed measurements by more, nearly always falling short, and sometimes had the wrong sign. Among undoped semimetals it had the measured sign in CoSi, NbP, NbAs, TaAs and ScAs, but on r²SCAN's bands not in Fe₂VAl.", "Doping only moves the Fermi level in the static crystal's bands, which is crude at 10²¹ per cm³. Phonon drag and polarons are left out, and whether the crystal can be so doped or so heated isn't calculated."], "caution": "Some of these results are doubtful; see the notes after them.", "values": {"net_doping_per_cm3": [1e+18, 1e+19, 1e+20, 1e+21], "seebeck_coefficient_microvolt_per_K": {"300 K": [-9, -9, -10, -12], "600 K": [-4, -4, -11, -21], "900 K": [0, -1, -8, -26]}, "seebeck_coefficient_with_scattering_by_density_of_states_microvolt_per_K": {"300 K": [-8, -8, -11, -21], "600 K": [-22, -23, -24, -32], "900 K": [-38, -38, -38, -38]}, "seebeck_coefficient_by_axis_microvolt_per_K": {"best conducting": {"300 K": [-24, -24, -25, -15], "600 K": [-28, -29, -36, -27], "900 K": [-31, -32, -39, -36]}, "second": {"300 K": [18, 18, 17, -12], "600 K": [38, 38, 34, -13], "900 K": [54, 54, 49, -9]}, "third": {"300 K": [-6, -6, -3, 39], "600 K": [3, 3, 4, 53], "900 K": [18, 18, 18, 58]}}, "conductivity_over_relaxation_time_1e18_per_ohm_m_s": {"300 K": [28, 28, 29, 48], "600 K": [29, 29, 30, 48], "900 K": [32, 32, 33, 48]}, "conductivity_over_relaxation_time_by_axis_1e18_per_ohm_m_s": {"best conducting": {"300 K": [44, 44, 49, 120], "600 K": [49, 49, 53, 110], "900 K": [56, 57, 59, 110]}, "second": {"300 K": [25, 25, 23, 22], "600 K": [26, 26, 24, 21], "900 K": [27, 27, 25, 21]}, "third": {"300 K": [14, 14, 14, 8.0], "600 K": [14, 14, 14, 8.2], "900 K": [14, 14, 13, 8.3]}}, "undoped_seebeck_coefficient_microvolt_per_K": {"300 K": -8, "600 K": -4, "900 K": 0}, "undoped_seebeck_coefficient_with_scattering_by_density_of_states_microvolt_per_K": {"300 K": -8, "600 K": -22, "900 K": -38}, "undoped_seebeck_coefficient_by_axis_microvolt_per_K": {"best conducting": {"300 K": -24, "600 K": -28, "900 K": -31}, "second": {"300 K": 18, "600 K": 38, "900 K": 54}, "third": {"300 K": -6, "600 K": 3, "900 K": 18}}, "undoped_conductivity_over_relaxation_time_1e18_per_ohm_m_s": {"300 K": 28, "600 K": 29, "900 K": 32}, "undoped_conductivity_over_relaxation_time_by_axis_1e18_per_ohm_m_s": {"best conducting": {"300 K": 44, "600 K": 49, "900 K": 56}, "second": {"300 K": 25, "600 K": 26, "900 K": 27}, "third": {"300 K": 14, "600 K": 14, "900 K": 14}}, "undoped_carriers_of_each_sign_per_cm3": {"300 K": 1.5e+20, "600 K": 1.8e+20, "900 K": 2.4e+20}, "fermi_level_above_the_conduction_band_bottom_eV": {"300 K": [0.2, 0.21, 0.24, 0.53], "600 K": [0.21, 0.21, 0.24, 0.54], "900 K": [0.22, 0.22, 0.25, 0.54]}, "conductivity_mass_in_electron_masses": {"300 K": [0.32, 0.33, 0.35, 0.59], "600 K": [0.37, 0.37, 0.39, 0.59], "900 K": [0.41, 0.42, 0.43, 0.61]}, "seebeck_mass_in_electron_masses": {"300 K": [0.63, 0.63, 0.61, 0.41], "600 K": [0.6, 0.6, 0.6, 0.4], "900 K": [0.57, 0.57, 0.57, 0.38]}, "highest_power_factor_over_relaxation_time_1e10_W_per_m_K2_s": {"300 K": 0.82, "600 K": 2.5, "900 K": 3.8}, "doping_at_that_power_factor_per_cm3": {"300 K": 8e+20, "600 K": 8e+20, "900 K": 8e+20}, "seebeck_coefficient_at_that_power_factor_microvolt_per_K": {"300 K": -14, "600 K": -24, "900 K": -30}, "overlap_of_these_bands_eV": 0.46}, "structure": {"cell": {"a": 17.307, "b": 4.67, "c": 8.13, "beta": 109.77}, "sites": [["Ba", "2a", 0, 0, 0], ["Ba", "4i", 0.1347, 0, 0.5574], ["Ga", "4i", 0.333, 0, 0.0226], ["Sb", "4i", 0.2137, 0, 0.1832], ["Sb", "4i", 0.4773, 0, 0.2921]], "relaxed_in": "r²SCAN+rVV10", "starting_structure": "a calculated one from the Open Quantum Materials Database"}, "ground_state": {"method": "r²SCAN+rVV10", "program": "dft", "energy_above_hull_meV_per_atom": 51, "magnetic_order": "none"}, "notes_on_the_results": {"notes": ["The bands are r²SCAN's, corrected by a fit to HSE06's own levels at 50 k-points. Near the edges the fit misses a point that is left out of it by about 14 meV, on average.", "The bands have an overlap of 0.46 eV. A narrow gap or an overlap can change much with the method, and these results with it. HSE06 was made self-consistent on a thin k-mesh, which can widen a narrow gap by about 0.05 eV.", "Within 0.3 eV of their bottom, the conduction bands have minima at a point near k = (0.4, 0, 0.25) (2 valleys) and at a point near k = (0.76, 0, −0.54) (2 valleys, 0.14 eV higher). Here k is in the reciprocal axes of the conventional cell. Valleys with a barrier of under 15 meV between them count as one. Where two bands cross, the interpolation can make the crossing look like a valley.", "The sums count the calculated bands' states within 1.2 eV of the band edges, with BoltzTraP2's limit on the Fermi function's argument (fd._FD_XMAX) set to 60. For the second set, our script finds the mean squared velocity at each energy in bins of 0.005 meV, on up to eight randomly shifted k-meshes.", "BoltzTraP2 interpolated the bands from 3,224 k-points that symmetry leaves distinct, and misses further points near the edges by about 1 meV. The crystal's lattice planes lie up to 8.1 Å apart, so each k-point near a band edge was put on a line of 12 across the zone, at right angles to those planes. As a check, the sums were repeated with lines of half as many, and with a Fourier series that is smoother from one line to the next, and on a coarser mesh of the interpolated bands, each time with other random shifts. That changes the given tables of Seebeck coefficients and conductivities by 2% or less, with a coefficient's size taken as at least 86 μV/K and at most 500.", "If the real crystal has a gap, even HSE06 may leave it too narrow or closed, since the structure was relaxed without one, which can move the bonds that set it.", "The undoped crystal's own electrons and holes change the coefficient by 10 μV/K or more up to 10²⁰ per cm³ at 300 K, up to 10²⁰ at 600 K and up to 10²⁰ at 900 K, and the second set's often at heavier doping and lower temperature too. Those values hang on the overlap, and on giving electrons and holes the same relaxation time.", "The undoped values hang on the overlap, and the coefficient above all on the assumption that electrons and holes have the same relaxation time.", "The highest power factor is sought among the dopings of 10¹⁷ to 10²¹ per cm³ that give the coefficient the carriers' own sign, and leave the Fermi level within 0.5 eV of the overlap. At 300, 600 and 900 K its coefficient is under 100 μV/K in size, so the carriers' own conduction of heat would leave a poor thermoelectric."]}, "run_times": {"this_property": ["r²SCAN single point (9 atoms, 36 k-points): 15 s on 4 vCPUs (Intel Xeon).", "r²SCAN single point (9 atoms, 324 k-points): 7 s on 16 vCPUs (AMD EPYC).", "r²SCAN single point with band energies, 3 runs (9 atoms, 160 k-points): from 12 s (bands at 25 k-points) to 19 s (bands at 204 k-points) on 16 vCPUs (Intel Xeon), summing to 44 s.", "r²SCAN+SOC single point with band energies, 12 runs (9 atoms, 160 k-points): from 14 s (bands at 15 k-points) to 98 s (bands at 113 k-points) on 16 vCPUs, summing to 9.3 min.", "Gaussian-process model of a hybrid's correction to the bands, 4 runs: 2 s each on 4 vCPUs (Intel Xeon), summing to 8 s.", "HSE06+SOC single point with band energies, 3 runs (9 atoms, 12 k-points, light settings): from 73 s (bands at 13 k-points) to 83 s (bands at 18 k-points) on 16 vCPUs (AMD EPYC), summing to 3.9 min.", "r²SCAN+SOC single point with band energies, 21 runs (9 atoms, 160 k-points): from 46 s to 4.1 min (both of those: bands at 120 k-points) on 16 vCPUs (Intel Xeon), summing to 43 min.", "BoltzTraP2, band interpolation and Boltzmann transport, 3 runs (9 atoms, 8 bands): from 80 s (2,440 irreducible k-points) to 2.7 min (3,224 irreducible k-points) on 16 vCPUs (AMD EPYC), summing to 6.3 min.", "BoltzTraP2, band interpolation and Boltzmann transport (9 atoms, 8 bands, 3,224 irreducible k-points): 47 s on 4 vCPUs (AMD EPYC).", "BoltzTraP2, band interpolation and search for valleys (9 atoms, 8 bands, 712 irreducible k-points): 26 s on 4 vCPUs (Intel Xeon).", "Together these used 17 vCPU-hours."]}}